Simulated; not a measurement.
{"formula": "BiSbCl6", "space_group": "P1", "property": "relaxed structure and formation energy", "method": {"name": "r²SCAN+rVV10", "program": "dft", "known_error": "On layered crystals in our tests, it missed measured formation enthalpies by 0.08 eV per atom and volumes by 1.9% on average. Its competing phases and elements may have used any of our builds. Put on one zero, their energies agreed within 0.13 meV per atom in nine of ten, but about one magnetic run in fifty ended in another state."}, "notes": ["The values with spin–orbit coupling rest on a further run, with no atom moved. All the others leave it out. In our tests on four compounds of Pb, formation energies lay 0.12 eV per atom below measured enthalpies on average without the coupling, and 0.03 below with it.", "The hull is built from a list of measured and predicted phases of these elements, in the same method. Most of those were relaxed by a learned potential and then loosely by DFT, which in a few left the potential's cell as it was.", "Without spin–orbit coupling, which lowers free atoms of Tl, Pb, Bi and Po, the cohesive energy is too high.", "A label such as Cl1 counts that element's sites, in the structure's order.", "The formation energy is relative to rhombohedral Bi, rhombohedral Sb and Cl₂ molecules.", "Our list of phases has no other structure of this formula, so none was compared.", "Without spin–orbit coupling, the gap in r²SCAN+rVV10 of a compound of Pb, Bi or Po can be far wider than the real one, as it is in PbTe and Bi₂Te₃.", "With spin–orbit coupling a gap in r²SCAN+rVV10 is usually too narrow, so it needn't be nearer the real one than the gap without."], "caution": "Some of these results are doubtful; see the notes after them.", "values": {"formation_energy_eV_per_atom": -1.118, "energy_above_hull_meV_per_atom": 47, "cohesive_energy_eV_per_atom": 2.77, "band_gap_eV": 2.92, "gap_is_direct": false, "least_direct_gap_eV": 3.06, "density_g_per_cm3": 3.8, "volume_Å3_per_atom": 29.71, "magnetic_order": "none", "formation_energy_with_spin_orbit_eV_per_atom": -1.064, "band_gap_with_spin_orbit_eV": 2.17, "least_direct_gap_with_spin_orbit_eV": 2.27, "dimensions_of_bonding": 2, "is_polar": true, "nearest_neighbours_Å": {"Sb–Cl": 2.37, "Bi–Cl": 2.54}, "neighbours": {"Bi": "6 Cl (3 at 2.54 to 2.56 and 3 at 2.98 to 3.02 Å)", "Sb": "6 Cl (3 at 2.37 to 2.51 and 3 at 2.88 to 3.22 Å)", "Cl1 and Cl2": "1 Bi at 2.55 to 2.56 Å and 1 Sb at 2.88 to 3.10 Å (Bi–Cl–Sb 98 to 101°)", "Cl3": "2 Bi at 2.54 and 3.00 Å (171° apart)", "Cl4": "2 Sb at 2.37 and 3.22 Å (162° apart)", "Cl5 and Cl6": "1 Sb at 2.43 to 2.51 Å and 1 Bi at 2.98 to 3.02 Å (Sb–Cl–Bi 101 to 102°)"}, "lowest_mixture_of_other_formulas": [{"formula": "BiCl3", "space_group": "Cmc2_1", "share_of_atoms": 0.5, "formation_energy_eV_per_atom": -1.23, "structure_is_from": "our own calculations"}, {"formula": "SbCl3", "space_group": "Pnma", "share_of_atoms": 0.5, "formation_energy_eV_per_atom": -1.099, "structure_is_from": "the Materials Project"}], "energy_above_that_mixture_meV_per_atom": 47}, "structure": {"cell": {"a": 5.525, "b": 5.758, "c": 8.477, "alpha": 108.88, "beta": 96.62, "gamma": 106.8}, "sites": [["Bi", "1a", 0, 0, 0], ["Sb", "1a", 0.9864, 1.0505, 0.506], ["Cl", "1a", 0.1258, 0.3788, 0.8963], ["Cl", "1a", 0.193, 0.3447, 0.3041], ["Cl", "1a", 0.5461, 1.0242, 0.9839], ["Cl", "1a", 0.411, 0.0333, 0.5504], ["Cl", "1a", 0.8416, 0.6981, 0.623], ["Cl", "1a", 0.8132, 0.7033, 0.2236]], "relaxed_in": "r²SCAN+rVV10", "before_relaxation": {"source": "a calculated one from the Open Quantum Materials Database", "space_group": "P1", "cell": {"a": 5.491, "b": 6.632, "c": 8.26, "alpha": 110.4, "beta": 92.94, "gamma": 111.49}, "sites": [["Bi", "1a", 0, 0, 0], ["Sb", "1a", 0.9863, 0.9869, 0.4964], ["Cl", "1a", 0.1299, 0.3175, 0.872], ["Cl", "1a", 0.1586, 0.3151, 0.3153], ["Cl", "1a", 0.4635, 0.9683, 0.9822], ["Cl", "1a", 0.5674, 0.0247, 0.4903], ["Cl", "1a", 0.8321, 0.6766, 0.6181], ["Cl", "1a", 0.8377, 0.6765, 0.1916]]}}, "notes_on_the_results": {"notes": ["DFT reaches this structure both by itself and after a learned potential has taken the relaxation's first steps. No distortion of lower symmetry was looked for, except any that an order of spins or orbitals brings, so the crystal may be unstable against one.", "The crystal's relaxation moved far from the starting structure.", "Through its 6 Cl, Bi shares edges with 2 Sb, and corners with 2 Bi (Bi–Cl–Bi 171°). Through its 6 Cl, Sb shares edges with 2 Bi, and corners with 2 Sb (Sb–Cl–Sb 162°).", "The strongest bonds, judged by their lengths, form layers, and the shortest contact between those is Cl–Cl at 3.50 Å.", "No moments survive from a start with parallel spins.", "The band gap is indirect, from the zone-boundary point k = (0.5, −0.5, 0.5) to a point near k = (0.48, −0.19, 0.15). The least direct gap lies at a point near k = (0.48, −0.3, 0.41). Here k is in the reciprocal axes of the conventional cell."]}, "run_times": {"relaxation_and_ground_state": ["The learned potential PET-MAD, first guess at the structure, which DFT may not use (8 atoms): 12 s on 4 vCPUs (Intel Xeon).", "r²SCAN+rVV10 single point, 3 runs (8 atoms): from 17 s (32 k-points) to 33 s (48 k-points, spin-polarised) on 4 vCPUs (Intel Xeon), summing to 78 s.", "r²SCAN+rVV10 relaxation, 5 runs (8 atoms): from 7 s (32 k-points, 2 steps) to 28 s (48 k-points, 14 steps) on 16 vCPUs, summing to 81 s.", "r²SCAN+rVV10 single point with band energies, 2 runs (8 atoms, 48 k-points): 6 s (bands at 52 k-points) and 12 s (bands at 154 k-points) on 16 vCPUs.", "r²SCAN+rVV10 single point with band energies, 2 runs (8 atoms, 48 k-points): 15 s (bands at 15 k-points) and 22 s (bands at 45 k-points) on 4 vCPUs (Intel Xeon).", "r²SCAN+rVV10+SOC single point with band energies, 2 runs (8 atoms, 32 k-points): 6 s (bands at 15 k-points) and 12 s (with a search for the band edges over many further k-points) on 16 vCPUs.", "Together these used 40 vCPU-minutes."]}}